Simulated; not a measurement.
{"material": "amorphous SiO₂/largely crystalline HfO₂ with an oxide layer of 75% Al and 25% Gd", "family": "dipole layers between amorphous silica and largely crystalline hafnia", "design": {"dopant": "Al", "codopant": "Gd", "share": 25}, "added_cations_1e14_per_cm2": {"Al": 5.44, "Gd": 1.81}, "method": "Learned potentials made this structure. NEP89 quenched the two films, and PET-MAD relaxed them, and then, with every mass set to 25 u, melted the middle of the stack at 5000 K, held it at 3200 K for 4.5 ps, cooled it to 1400 K in 9 ps and then to 100 K, and relaxed it. r²SCAN in VASP at 420 eV (PAW, Γ point, dipole correction) then relaxed it for up to 12 steps, towards 0.12 eV/Å. Atoms tagged 0 stayed where the potentials put them, and those tagged 2 moved as one body. A threshold shift is the vacuum step of a blank, which is the same stack with a layer of HfO₂, less this stack's. The learned potential is poor for open 4f shells, so it melted Y in place of Gd, and only the DFT relaxation tells the two apart. There Gd is trivalent, with its 4f electrons held in the core, so their levels are left out of the gap. Our DFT code has no PAW file of Eu, Gd or Yb with 4f in the core, so VASP calculated these cells. The undoped ones are our DFT code's.", "check_against_measurements": "This method missed its check: for six elements, differences between mean shifts were 0.32 V off, where 0.25 was allowed and predicting no change gives 0.44. That supports a large change's direction, and not its size. The other quantities are unchecked. Measured with Al alone, in other stacks: +40 mV for each 10¹⁴/cm² (Suarez-Segovia et al., IEEE Electron Device Letters), and +0.12 V for 0.56 nm of its oxide (Zheng et al., IEEE Transactions on Electron Devices, 2022). Measured with Gd alone, in other stacks: about −0.35 V from a cap of unknown dose, though +0.11 V without the gate's silicon overlayer (Caraveo-Frescas et al., Applied Physics Letters, 2012).", "limits": "There is no silicon channel, gate metal or fixed charge, and the layer was put at the interface by hand. The potentials have no explicit long-range electrostatics. PET-MAD's energies favour large dipoles more than r²SCAN's do, so it probably exaggerates differences between layers. The slab's free faces can set its gap. The melt's height is fixed by an assumed volume for each oxide, which the added thickness mostly repeats.", "note": "This is one small glass. Its step scatters from glass to glass by 0.6 to 1.2 V, depending on the layer, so only the mean of many is a prediction. A state's shares are of its weight inside VASP's PAW spheres, and another division would give other shares.", "zero_of_the_shifts": "The blank only adds HfO₂ to HfO₂, which should shift nothing, yet its vacuum step lies 0.26 ± 0.05 V from that of the stack with no layer, for an unknown cause. So the zero of these shifts is unsure by about that much, and those from the blank were mostly more negative than the measured ones. This layer's mean shift is negative from the blank and positive from the stack with no layer, so the calculation doesn't show which way it moves a threshold.", "threshold_shift_of_all_cells_V": {"mean": -0.094, "standard_error": 0.076, "cells": 127, "mean_from_the_stack_with_no_layer": 0.171}, "r2SCAN": {"vacuum_step_hafnia_less_silica_eV": -1.677, "slab_gap_eV": 3.758, "highest_filled_state_shares": {"O": 0.98, "Si": 0.01, "Hf": 0.01, "Al": 0.0, "Gd": 0.01}, "lowest_empty_state_shares": {"O": 0.15, "Si": 0.0, "Hf": 0.85, "Al": 0.0, "Gd": 0.0}, "threshold_shift_V": -0.003, "largest_force_left_eV_per_angstrom": 0.117, "dopants": {"Al": {"effective_coordination_number": 4.09, "oxygen_bond_angstrom": 1.797, "share_of_its_oxygens_on_Si": 0.55, "share_of_its_oxygens_on_Hf": 0.4}, "Gd": {"effective_coordination_number": 5.69, "oxygen_bond_angstrom": 2.309, "share_of_its_oxygens_on_Si": 0.46, "share_of_its_oxygens_on_Hf": 0.46}}, "Si_O_Si_bridges": 42, "oxygens_on_one_Si": 12, "O_O_bonds": 0}, "structure_from_the_learned_potentials": {"cell_angstrom": [10.5, 10.5, 29.0], "elements": "O O Si O O Si O Si Si O O O Si O O O O O O O O O O Si O O O O O Si Si O Si Si O O O O Si O O O O Si Si O Si Si Si O O Si Si O Si O O O Si O O O Si O Si O O Si O O O Si O O Hf O O O Hf O Hf O O O O O O Hf O O Hf O O O O O Hf O Hf O Hf O Hf O Hf Hf O Hf Hf Hf O Hf O O Hf O O Hf O Hf O Hf O O O O O O O O Hf Hf O Hf O O O O Hf O Hf O O O O O Al O O O Gd Al O O O Al Al O O Al O Al O Gd", "tags": "10111001000001111011110001100110010111100010001010000010110100100001101012122121121112211211112112221122221222212121212211221221111211122221121211111111111111111111", "positions_angstrom": [[4.523, 8.965, 12.238], [4.267, 9.809, 8.914], [1.942, 2.65, 10.612], [10.128, 3.073, 13.578], [0.407, 2.281, 11.073], [1.011, 0.326, 6.867], [6.202, 9.382, 6.994], [7.888, 0.119, 11.918], [4.406, 6.244, 7.336], [1.91, 1.123, 5.766], [3.037, 5.492, 7.727], [6.726, 3.792, 5.306], [10.164, 8.204, 6.754], [0.8, 6.844, 10.633], [9.19, 0.939, 12.555], [1.864, 9.738, 15.425], [8.492, 3.336, 11.56], [7.624, 4.59, 7.724], [2.402, 9.423, 10.655], [6.943, 9.852, 12.975], [2.665, 3.042, 11.98], [2.73, 1.383, 9.985], [8.337, 10.475, 7.985], [10.288, 6.881, 9.296], [7.386, 8.302, 9.033], [1.909, 3.844, 9.49], [8.55, 9.49, 10.975], [5.408, 3.419, 7.588], [9.9, 5.67, 8.29], [2.021, 8.272, 16.063], [5.997, 8.521, 12.725], [10.489, 1.35, 7.573], [3.357, 1.663, 6.292], [0.781, 7.035, 12.331], [8.288, 2.269, 6.653], [0.617, 5.675, 13.189], [2.212, 7.777, 12.613], [1.856, 2.127, 14.581], [7.908, 8.06, 10.516], [9.252, 4.658, 5.802], [2.946, 2.609, 7.574], [0.332, 9.541, 6.141], [4.557, 9.908, 15.143], [2.288, 4.052, 7.902], [7.985, 3.82, 6.334], [8.599, 2.178, 9.288], [7.574, 2.607, 10.455], [4.647, 9.438, 7.373], [2.817, 10.371, 9.432], [0.233, 6.815, 6.12], [1.908, 10.267, 8.091], [6.268, 4.406, 8.577], [8.918, 1.454, 7.891], [4.84, 5.424, 5.97], [3.042, 2.946, 13.551], [10.433, 8.205, 8.369], [10.201, 8.063, 13.18], [6.45, 3.669, 9.99], [7.622, 9.087, 7.648], [8.95, 6.882, 10.283], [4.16, 0.255, 6.52], [5.475, 5.844, 8.544], [9.733, 2.508, 12.163], [4.175, 7.852, 7.126], [10.364, 5.351, 6.758], [8.543, 8.26, 6.595], [1.026, 4.237, 6.901], [2.908, 9.189, 12.192], [2.455, 10.442, 13.111], [4.233, 2.712, 5.376], [7.012, 1.234, 11.11], [5.255, 3.833, 5.992], [8.541, 5.729, 17.677], [6.806, 0.759, 23.633], [7.181, 2.57, 19.473], [6.809, 4.259, 23.643], [1.554, 0.757, 23.634], [8.118, 7.914, 19.108], [2.85, 9.5, 23.265], [0.078, 9.449, 18.077], [7.309, 5.922, 19.59], [9.576, 2.507, 21.874], [5.494, 7.743, 16.694], [5.172, 5.014, 15.948], [5.882, 2.53, 17.877], [9.247, 7.759, 23.686], [6.854, 6.006, 21.682], [4.692, 4.285, 17.891], [5.852, 4.2, 19.965], [6.85, 9.509, 21.676], [1.777, 6.2, 19.63], [0.404, 0.764, 19.987], [2.963, 7.907, 19.95], [8.102, 0.448, 18.983], [6.855, 2.516, 21.68], [0.5, 6.105, 18.106], [9.962, 4.27, 18.026], [1.602, 6.003, 21.682], [2.852, 2.503, 23.267], [6.806, 7.76, 23.635], [6.812, 9.558, 19.578], [8.46, 4.288, 19.8], [8.102, 9.506, 23.26], [4.322, 9.502, 21.874], [0.188, 0.757, 22.16], [8.103, 2.505, 23.264], [5.894, 7.596, 14.06], [8.103, 6.006, 23.267], [2.851, 6.001, 23.269], [0.188, 7.756, 22.161], [3.996, 7.753, 23.692], [4.412, 1.048, 18.157], [4.0, 4.252, 23.694], [5.203, 9.65, 18.363], [5.436, 7.754, 22.164], [0.385, 7.733, 20.056], [4.325, 6.004, 21.881], [9.773, 0.874, 17.839], [1.554, 7.753, 23.637], [0.191, 4.256, 22.164], [0.865, 2.338, 17.817], [1.61, 9.378, 19.493], [9.247, 0.754, 23.685], [9.574, 9.507, 21.868], [5.988, 5.91, 18.144], [3.995, 0.748, 23.687], [1.605, 2.513, 21.68], [2.88, 0.474, 19.376], [0.804, 4.189, 19.83], [3.498, 5.779, 18.69], [4.492, 7.602, 18.452], [5.442, 4.256, 22.168], [3.558, 2.871, 18.952], [1.814, 2.289, 19.639], [8.714, 2.655, 17.977], [4.327, 2.506, 21.88], [1.601, 9.504, 21.678], [9.25, 4.254, 23.688], [5.436, 0.754, 22.162], [5.751, 7.699, 20.065], [9.658, 7.642, 17.756], [1.558, 4.256, 23.642], [5.789, 0.923, 20.058], [9.575, 6.006, 21.878], [8.957, 5.739, 14.738], [3.057, 4.482, 14.0], [9.705, 7.35, 14.745], [9.777, 0.661, 15.947], [3.195, 7.206, 15.397], [3.232, 1.434, 16.583], [0.394, 0.344, 14.194], [3.524, 5.314, 15.405], [2.915, 4.218, 16.689], [6.747, 7.662, 11.561], [8.618, 7.974, 16.053], [3.391, 0.618, 14.821], [10.295, 4.616, 14.395], [0.585, 7.518, 15.913], [4.226, 1.959, 13.93], [4.757, 8.259, 15.243], [2.572, 8.42, 17.606], [1.838, 2.851, 16.302], [0.3, 4.036, 16.048], [7.019, 6.271, 16.005]]}, "structure_after_r2SCAN": {"cell_angstrom": [10.5, 10.5, 29.0], "elements": "O O Si O O Si O Si Si O O O Si O O O O O O O O O O Si O O O O O Si Si O Si Si O O O O Si O O O O Si Si O Si Si Si O O Si Si O Si O O O Si O O O Si O Si O O Si O O O Si O O Hf O O O Hf O Hf O O O O O O Hf O O Hf O O O O O Hf O Hf O Hf O Hf O Hf Hf O Hf Hf Hf O Hf O O Hf O O Hf O Hf O Hf O O O O O O O O Hf Hf O Hf O O O O Hf O Hf O O O O O Al O O O Gd Al O O O Al Al O O Al O Al O Gd", "tags": "10111001000001111011110001100110010111100010001010000010110100100001101012122121121112211211112112221122221222212121212211221221111211122221121211111111111111111111", "positions_angstrom": [[4.645, 8.962, 12.159], [4.267, 9.809, 8.914], [2.006, 2.662, 10.586], [10.272, 3.048, 13.554], [0.498, 2.264, 11.095], [1.011, 0.326, 6.867], [6.202, 9.382, 6.994], [7.952, 0.154, 11.886], [4.406, 6.244, 7.336], [1.91, 1.123, 5.766], [3.037, 5.492, 7.727], [6.726, 3.792, 5.306], [10.164, 8.204, 6.754], [0.894, 6.813, 10.538], [9.244, 0.972, 12.525], [2.173, 9.835, 15.339], [8.569, 3.376, 11.544], [7.624, 4.59, 7.724], [2.42, 9.416, 10.636], [7.043, 9.853, 12.939], [2.813, 3.085, 11.889], [2.759, 1.383, 9.958], [8.337, 10.475, 7.985], [10.288, 6.881, 9.296], [7.386, 8.302, 9.033], [1.903, 3.849, 9.477], [8.608, 9.538, 10.917], [5.408, 3.419, 7.588], [9.9, 5.67, 8.29], [2.346, 8.345, 15.925], [6.111, 8.527, 12.656], [10.489, 1.35, 7.573], [3.357, 1.663, 6.292], [0.961, 6.994, 12.213], [8.288, 2.269, 6.653], [0.865, 5.611, 13.049], [2.378, 7.75, 12.54], [2.148, 2.247, 14.467], [7.973, 8.095, 10.489], [9.252, 4.658, 5.802], [2.946, 2.609, 7.574], [0.332, 9.541, 6.141], [4.856, 9.983, 15.095], [2.288, 4.052, 7.902], [7.985, 3.82, 6.334], [8.599, 2.178, 9.288], [7.606, 2.645, 10.467], [4.647, 9.438, 7.373], [2.823, 10.371, 9.418], [0.233, 6.815, 6.12], [1.908, 10.267, 8.091], [6.268, 4.406, 8.577], [8.918, 1.454, 7.891], [4.84, 5.424, 5.97], [3.33, 3.005, 13.412], [10.433, 8.205, 8.369], [10.375, 8.011, 13.016], [6.473, 3.694, 10.0], [7.622, 9.087, 7.648], [9.007, 6.907, 10.31], [4.16, 0.255, 6.52], [5.475, 5.844, 8.544], [9.796, 2.526, 12.141], [4.175, 7.852, 7.126], [10.364, 5.351, 6.758], [8.543, 8.26, 6.595], [1.026, 4.237, 6.901], [3.036, 9.177, 12.128], [2.674, 10.466, 13.035], [4.233, 2.712, 5.376], [7.044, 1.276, 11.129], [5.255, 3.833, 5.992], [8.954, 5.805, 17.541], [7.318, 0.814, 23.431], [7.601, 2.625, 19.284], [7.322, 4.313, 23.441], [2.067, 0.812, 23.431], [8.538, 7.992, 18.934], [3.363, 9.554, 23.062], [0.47, 9.495, 17.935], [7.747, 5.985, 19.396], [10.089, 2.561, 21.672], [5.83, 7.796, 16.592], [5.506, 5.059, 15.806], [6.299, 2.59, 17.689], [9.76, 7.813, 23.483], [7.367, 6.06, 21.479], [5.088, 4.335, 17.722], [6.31, 4.249, 19.793], [7.363, 9.563, 21.474], [2.206, 6.258, 19.435], [0.872, 0.816, 19.811], [3.404, 7.966, 19.783], [8.534, 0.508, 18.845], [7.368, 2.57, 21.477], [0.904, 6.165, 17.943], [10.362, 4.342, 17.913], [2.115, 6.058, 21.479], [3.365, 2.557, 23.065], [7.319, 7.815, 23.432], [7.242, 9.62, 19.393], [8.903, 4.358, 19.623], [8.615, 9.56, 23.058], [4.835, 9.556, 21.672], [0.701, 0.811, 21.958], [8.616, 2.559, 23.062], [6.09, 7.602, 13.982], [8.616, 6.06, 23.064], [3.364, 6.055, 23.067], [0.7, 7.81, 21.958], [4.509, 7.807, 23.489], [4.843, 1.094, 17.934], [4.513, 4.306, 23.491], [5.616, 9.706, 18.214], [5.95, 7.808, 21.961], [0.849, 7.792, 19.877], [4.838, 6.058, 21.678], [10.197, 0.933, 17.752], [2.067, 7.807, 23.434], [0.704, 4.311, 21.962], [1.275, 2.402, 17.672], [2.045, 9.429, 19.297], [9.76, 0.808, 23.482], [10.087, 9.562, 21.666], [6.401, 5.934, 17.984], [4.508, 0.802, 23.485], [2.118, 2.567, 21.478], [3.299, 0.524, 19.112], [1.259, 4.248, 19.656], [3.934, 5.824, 18.554], [4.904, 7.646, 18.344], [5.954, 4.31, 21.965], [4.01, 2.902, 18.777], [2.271, 2.334, 19.448], [9.144, 2.708, 17.85], [4.84, 2.56, 21.678], [2.114, 9.558, 21.475], [9.763, 4.309, 23.485], [5.949, 0.808, 21.959], [6.216, 7.75, 19.885], [10.054, 7.7, 17.591], [2.071, 4.31, 23.44], [6.233, 0.986, 19.868], [10.088, 6.06, 21.675], [9.269, 5.77, 14.638], [3.457, 4.54, 13.847], [10.012, 7.384, 14.621], [10.111, 0.711, 15.874], [3.52, 7.28, 15.263], [3.616, 1.555, 16.41], [0.636, 0.513, 14.064], [3.869, 5.393, 15.256], [3.26, 4.322, 16.559], [6.822, 7.655, 11.504], [8.973, 8.052, 15.921], [3.676, 0.66, 14.693], [10.571, 4.619, 14.3], [0.924, 7.57, 15.743], [4.484, 1.959, 13.723], [5.055, 8.334, 15.189], [2.914, 8.436, 17.473], [2.206, 2.95, 16.172], [0.648, 4.106, 15.93], [7.359, 6.317, 15.85]]}, "run_times": ["melt and quench of 2 cells with the learned potential PET-MAD, 64 runs (164 atoms): 2,095 to 5,584 s each on 4 vCPUs (AMD EPYC, Intel Xeon).", "r²SCAN relaxation in VASP, 128 runs (164 atoms): 663 to 18,390 s each on 16 vCPUs (AMD EPYC, Intel Xeon).", "HSE06 single point in VASP, 4 runs (164 atoms): 1,049 to 1,639 s each on 16 vCPUs (AMD EPYC, Intel Xeon)."]}